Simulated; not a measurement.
{"formula": "Sr2Mg12Au7", "space_group": "P-6", "property": "electric field gradients and quadrupole couplings", "method": {"name": "r²SCAN", "program": "dft", "known_error": "In our tests on 74 crystals, 83 quadrupole couplings of various elements lay typically 10% from the measured ones, and within 25% four times in five, though small ones can be far off."}, "notes": ["Spin–orbit coupling is left out, which can move the gradients at and beside Au. In our tests it moved some heavy elements' by next to nothing, and Bi's in Bi₂Se₃ by over half."], "caution": "Some of these results are doubtful; see the notes after them.", "structure": {"cell": {"a": 11.094, "c": 4.256}, "sites": [["Sr", "1a", 0, 0, 0], ["Sr", "1d", "1/3", "2/3", 0.5], ["Mg", "3j", 0.1009, 0.3865, 0], ["Mg", "3j", 0.3898, 0.2119, 0], ["Mg", "3k", 0.0501, 0.7627, 0.5], ["Mg", "3k", 0.5427, 0.1145, 0.5], ["Au", "1e", "2/3", "1/3", 0], ["Au", "3j", 0.0736, 0.6177, 0], ["Au", "3k", 0.2552, 0.0417, 0.5]], "relaxed_in": "r²SCAN", "starting_structure": "a calculated one from the Alexandria database"}, "values": {"sites": null}, "ground_state": {"method": "r²SCAN", "program": "dft", "energy_above_hull_meV_per_atom": 0, "magnetic_order": "none"}, "notes_on_the_results": {"notes": ["The gradients are for atoms at rest. Vzz is the tensor's principal value of largest size, in 10²¹ V/m², and η its asymmetry. C_Q is the size of eQVzz/h, for ¹⁹⁷Au, which has spin 3/2 and Q = +547 mb (Stone, IAEA, INDC(NDS)-0833, 2021). A site's number counts its element's sites in the structure's order. None is given as a value, since a gradient at Au didn't settle.", "The gradient at Au1 didn't settle, since its Vzz of about +0.05 changes by 0.42 on a coarser mesh of k-points.", "At Au2, Vzz = −6.10 at right angles to c and η = 0.14, so ¹⁹⁷Au has C_Q = 80.7 MHz and its NQR line at 40.5 MHz.", "At Au3, Vzz = −7.32 at right angles to c and η = 0.57, so ¹⁹⁷Au has C_Q = 96.8 MHz and its NQR line at 51.0 MHz. A coarser mesh of k-points changes it by 7%.", "By Löwdin's projections, Au2's d orbitals hold 9.81 electrons, and dxy + dx²−y² − (dxz + dyz)/2 − dz² is 0.00, with z along the axis of Vzz; Au3's d orbitals hold 9.81 electrons, and dxy + dx²−y² − (dxz + dyz)/2 − dz² is 0.00, with z along the axis of Vzz. These counts move charge from anions to cations, so they compare only between sites with like neighbours, and to about 0.03 electron. A positive imbalance makes Vzz more positive, but uneven p orbitals, which aren't counted, often outweigh it.", "Vzz at other sites: Sr1 −2.23, Sr2 −3.14, Mg1 +0.52 (with η = 0.84, so of unsure sign), Mg2 −0.63, Mg3 −0.41, Mg4 +0.30.", "At another element's site that isn't called unsure, a coarser mesh of k-points may change the gradient by up to a quarter, or by 0.04 × 10²¹ V/m² where it is small."]}, "run_times": {"this_property": ["r²SCAN single point with electric field gradients, 2 runs (21 atoms, 800 eV cutoff): 92 s (300 k-points) and 4.0 min (540 k-points) on 16 vCPUs (Intel Xeon).", "r²SCAN single point (21 atoms, 300 k-points): 55 s on 16 vCPUs (Intel Xeon).", "Together these used 1.7 vCPU-hours."]}}